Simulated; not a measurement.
{"formula": "Rb2ZnH4", "space_group": "Pnma", "property": "surface energy and band edges", "of": {"face": "(1 0 0)", "termination": "Rb, with H at 0.19 Å beneath it as cut"}, "method": {"name": "r²SCAN on a slab, with HSE06 for the band edges that are marked so", "program": "dft", "known_error": "In our tests on ten faces, ionisation energies were on average 0.4 eV off in HSE06 and 0.8 in r²SCAN, and up to 1.1 and 1.7 too low (MgO), and seven faces' affinities 0.3 and 0.4 eV off on average, and up to 0.9 and 1.2; the surface energy is untested."}, "notes": ["The band edges are the crystal's own, and leave out the face's states in the gap.", "The cut breaks 25.3 Rb–H (2.89 to 3.35 Å) bonds per nm², for the two new faces together.", "The slab is bare and stoichiometric. A learned potential (PET-OMat) chose its cut and starting positions, from which r²SCAN relaxed it, with its middle held. A reconstruction may have been missed.", "The remaining notes are on the crystal's structure and ground state.", "The gap in r²SCAN is typically 20 to 30% too narrow, by our tests."], "values": {"surface_energy_J_per_m2": 0.3, "ionisation_energy_eV": 4.42, "electron_affinity_eV": -0.15, "ionisation_energy_hse06_eV": 4.91, "electron_affinity_hse06_eV": -0.28, "filled_surface_states_above_valence_top_eV": 0.15, "tensile_surface_stress_averaged_over_directions_N_per_m": 0.1, "outer_atoms_move_out_from_slab_middle_A": {"Rb": -0.18}}, "structure": {"cell": {"a": 8.142, "b": 5.997, "c": 10.55}, "sites": [["Rb", "4c", 0.0172, 0.25, 0.185], ["Rb", "4c", 0.3407, 0.25, 0.9045], ["Zn", "4c", 0.2578, 0.25, 0.5825], ["H", "4c", 0.1949, 0.25, 0.4337], ["H", "4c", 0.459, 0.25, 0.5937], ["H", "8d", 0.1835, 0.0261, 0.652]], "relaxed_in": "r²SCAN", "starting_structure": "a calculated one from the Materials Project", "slab": {"atoms": 84, "thickness_A": 24.4, "surface_cell": {"a": 6.0, "b": 10.55, "gamma": 90.0}}}, "ground_state": {"method": "r²SCAN", "program": "dft", "energy_above_hull_meV_per_atom": 0, "magnetic_order": "none"}, "notes_on_the_results": {"notes": ["The slab's lowest empty level lies 0.6 eV below the crystal's conduction band. It isn't counted as a state of the face, since it is bound by under 0.7 eV, if at all, and so probably spreads into the vacuum.", "Another cut of this face gives 0.28 J/m²."]}, "run_times": {"this_property": ["The learned potential PET-OMat, first guess at the structure, which DFT may not use (28 atoms): 12 s on 4 vCPUs (AMD EPYC).", "The learned potential PET-OMat, screening and relaxations of candidate slabs, 3 runs (at most 128 atoms): from 67 s (1 face) to 10 min (14 faces) on 16 vCPUs (AMD EPYC), summing to 15 min.", "r²SCAN relaxation in a fixed cell, 8 runs (cell with vacuum): from 14 s (28 atoms, 6 k-points, 4 steps) to 28 s (56 atoms, 6 k-points, 4 steps) on 16 vCPUs (AMD EPYC), summing to 3.2 min.", "r²SCAN single point, 5 runs (28 atoms): from 12 s (24 k-points) to 31 s (12 k-points, cell with vacuum) on 4 vCPUs (AMD EPYC), summing to 94 s.", "r²SCAN single point, 10 runs (cell with vacuum): from 11 s (56 atoms, 4 k-points) to 30 s (84 atoms, 8 k-points) on 16 vCPUs (AMD EPYC), summing to 3.0 min.", "r²SCAN single point with band energies, 4 runs (cell with vacuum): from 48 s (84 atoms, 8 k-points, bands at 18 k-points) to 65 s (56 atoms, 12 k-points, bands at 22 k-points) on 16 vCPUs (AMD EPYC), summing to 3.5 min.", "r²SCAN single point with band energies (28 atoms, 18 k-points, bands at 1 k-point): 13 s on 4 vCPUs (AMD EPYC).", "HSE06 single point with band energies (28 atoms, 18 k-points, bands at 4 k-points): 26 s on 16 vCPUs (AMD EPYC).", "HSE06 single point, 4 runs (cell with vacuum): from 24 s (28 atoms, 6 k-points) to 76 s (56 atoms, 6 k-points) on 16 vCPUs (AMD EPYC), summing to 3.8 min.", "Together these used 7.9 vCPU-hours.", "These runs were for 4 cuts of its faces together."]}}